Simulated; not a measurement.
{"material": "amorphous Nb₀.₈Hf₀.₂O₂.₀₆N₀.₂₃ on GaN", "family": "amorphous insulators on GaN and silicon carbide", "design": {"channel": "GaN", "host": "Nb", "guest": "Hf", "share": 0.2, "nitrogen": 0.1}, "what": "one cell of amorphous Nb₀.₈Hf₀.₂O₂.₀₆N₀.₂₃", "formula": "Hf6Nb24N6O63", "method": "Quenched from the melt with the learned potential PET-MAD, which also gave the vibrations, and relaxed with its cell in r²SCAN (our DFT code). The gap with vibrations is from one snapshot, so its difference from the gap at rest is noisy. A gap is at Γ. It passes over one filled level for every 20 anions, and up to as many empty ones that are spread over fewer than ten atoms. The optical permittivity is from r²SCAN in VASP.", "check_against_measurements": {"summary": "Barriers for holes were compared with 18 photoemission values from three groups, mostly of simple oxides on GaN. A change of insulator within one group's values was 0.63 eV off, against 1.03 eV for predicting no change, but among the metal oxides alone it was hardly better than predicting no change. Barriers for electrons failed the same check (1.6 eV off, no better than no change), and oxynitrides, the interface's own dipole and the other properties are unchecked.", "properties": {"barrier for holes": {"bar": "missed, with an error in a change of 0.63 eV, where 0.5 was allowed and predicting no change gives 1.03", "least_change_taken_as_resolved": "0.65 eV"}}, "failed": {"barrier for electrons": "an error in a change of 1.63 eV, against a bar of 0.50 and 1.60 for predicting no change"}}, "known_limit": "Against 12 measured cases on GaN and SiC, ten of this method's conduction edges were within about 0.8 eV, as often high as low. MgO's was about 3 eV too low, and that of an oxide of Al and Ti 1.5 eV too high. So a change in the barrier for electrons between insulators was no better than predicting none.", "caveats": ["By our own rule, a cell is partly crystallised if its cations' strongest Bragg peak is over half a perfect crystal's. Glassy ones have 0.15 to 0.4 of it, and some lie between.", "The hybrid's gaps of these glasses can miss those of real films by about 2 eV either way. Silica's is 9.9 eV against a measured 8.9 (Afanas'ev and Stesmans, 2000), and MgO's barriers on GaN are 2.3 eV for holes and 0.1 for electrons, against a measured 1.2 and 2.8 (Supardan and colleagues, 2019)."], "quench_ps": 14.7, "partly_crystallised": false, "gap_ev": {"r2scan": 3.103, "hse06": 4.002, "dielectric_dependent_pbe0": 4.659, "dielectric_dependent_pbe0_with_vibrations": 4.443}, "cations": {"Hf": {"anions_around": 5.833, "median_bond_angstrom": 2.067}, "Nb": {"anions_around": 5.458, "median_bond_angstrom": 1.972}}, "largest_force_left_ev_angstrom": 0.034, "structure_from_learned_potential": {"lattice_angstrom": [[11.768, 0.0, 0.0], [0.0, 11.768, 0.0], [0.0, 0.0, 11.768]], "sites_fractional": [["O", 0.9779, 0.8676, 0.7914], ["Nb", 0.2475, 0.7733, 0.3222], ["N", 0.2859, 0.426, 0.1785], ["O", 0.0875, 0.3803, 0.3754], ["Nb", 0.5343, 0.69, 0.3634], ["O", 0.1185, 0.8469, 0.1822], ["N", 0.999, 0.0653, 0.5046], ["Nb", 0.0473, 0.9114, 0.4635], ["O", 0.9541, 0.8781, 0.3475], ["O", 0.9751, 0.3727, 0.9376], ["Nb", 0.699, 0.1237, 0.0223], ["O", 0.9985, 0.0873, 0.2528], ["O", 0.2732, 0.4745, 0.4146], ["O", 0.4433, 0.5128, 0.9772], ["O", 0.3742, 0.7095, 0.0266], ["Nb", 0.8191, 0.0684, 0.4806], ["Nb", 0.7689, 0.6345, 0.7396], ["Nb", 0.8442, 0.1715, 0.232], ["O", 0.9082, 0.3023, 0.1731], ["Nb", 0.2417, 0.8138, 0.0689], ["O", 0.7337, 0.2873, 0.7446], ["O", 0.4489, 0.8224, 0.6145], ["O", 0.8164, 0.7278, 0.8482], ["Hf", 0.0586, 0.2078, 0.3791], ["N", 0.5069, 0.8076, 0.8477], ["O", 0.972, 0.9012, 0.9995], ["O", 0.0542, 0.4946, 0.1806], ["O", 0.718, 0.1497, 0.5714], ["O", 0.3327, 0.8446, 0.2088], ["O", 0.1979, 0.9006, 0.4129], ["O", 0.3019, 0.4189, 0.6651], ["O", 0.1725, 0.0432, 0.6805], ["Hf", 0.9643, 0.9283, 0.1752], ["N", 0.8975, 0.0898, 0.712], ["N", 0.614, 0.9863, 0.6992], ["O", 0.2367, 0.9536, 0.9998], ["O", 0.0648, 0.2836, 0.742], ["O", 0.6072, 0.9934, 0.0184], ["O", 0.6982, 0.1927, 0.1702], ["O", 0.8493, 0.8033, 0.1578], ["Nb", 0.1661, 0.5137, 0.292], ["Nb", 0.5252, 0.6609, 0.9174], ["Hf", 0.2367, 0.0283, 0.8464], ["O", 0.8283, 0.4878, 0.7737], ["O", 0.1396, 0.725, 0.9872], ["O", 0.8859, 0.223, 0.3898], ["Nb", 0.4581, 0.2026, 0.9258], ["O", 0.2225, 0.6957, 0.634], ["Nb", 0.7346, 0.1283, 0.7359], ["Nb", 0.9275, 0.9919, 0.8606], ["O", 0.6611, 0.7162, 0.2601], ["O", 0.8419, 0.0545, 0.1044], ["O", 0.8139, 0.1898, 0.9178], ["O", 0.4184, 0.0438, 0.8668], ["O", 0.761, 0.9886, 0.8645], ["O", 0.572, 0.2434, 0.023], ["O", 0.6379, 0.6783, 0.0286], ["Nb", 0.3452, 0.7582, 0.71], ["Hf", 0.9125, 0.4587, 0.0985], ["O", 0.2464, 0.6435, 0.1922], ["O", 0.132, 0.2572, 0.054], ["O", 0.1308, 0.2357, 0.5373], ["Hf", 0.981, 0.7355, 0.9298], ["O", 0.3693, 0.7153, 0.3981], ["O", 0.7617, 0.415, 0.9926], ["O", 0.3867, 0.6162, 0.7913], ["O", 0.273, 0.8685, 0.7902], ["Nb", 0.6199, 0.8622, 0.583], ["O", 0.8024, 0.5378, 0.2021], ["O", 0.2636, 0.2005, 0.8658], ["O", 0.3667, 0.1979, 0.0675], ["O", 0.7692, 0.9263, 0.5353], ["O", 0.6057, 0.1391, 0.8565], ["O", 0.2075, 0.1979, 0.2854], ["Nb", 0.3736, 0.5596, 0.1196], ["O", 0.0655, 0.0893, 0.8648], ["Nb", 0.7577, 0.6773, 0.1439], ["O", 0.0765, 0.5124, 0.587], ["Nb", 0.0526, 0.1394, 0.6632], ["O", 0.046, 0.6419, 0.7984], ["O", 0.4511, 0.3313, 0.8331], ["O", 0.7659, 0.0514, 0.338], ["O", 0.9022, 0.6207, 0.0262], ["O", 0.0347, 0.8068, 0.5757], ["Nb", 0.5667, 0.9563, 0.8539], ["Nb", 0.0489, 0.6563, 0.6455], ["Nb", 0.8247, 0.357, 0.8685], ["Nb", 0.2545, 0.2687, 0.1534], ["O", 0.5781, 0.5912, 0.4594], ["Hf", 0.187, 0.4024, 0.5342], ["O", 0.6722, 0.7301, 0.6419], ["O", 0.5726, 0.8372, 0.4324], ["O", 0.479, 0.5875, 0.2255], ["O", 0.1308, 0.6556, 0.3634], ["O", 0.6182, 0.5899, 0.812], ["Nb", 0.1301, 0.3001, 0.8932], ["O", 0.8871, 0.6493, 0.6272], ["Nb", 0.3483, 0.4557, 0.81], ["N", 0.2155, 0.4328, 0.8925]]}, "structure_after_r2scan": {"lattice_angstrom": [[11.495, -0.025, 0.02], [-0.025, 11.677, -0.064], [0.02, -0.064, 12.138]], "sites_fractional": [["O", 0.9961, 0.8772, 0.8036], ["Nb", 0.2445, 0.7777, 0.3176], ["N", 0.2889, 0.4226, 0.1791], ["O", 0.0878, 0.3817, 0.3723], ["Nb", 0.5347, 0.6897, 0.3618], ["O", 0.1198, 0.8467, 0.1825], ["N", 0.9941, 0.0677, 0.4997], ["Nb", 0.0366, 0.909, 0.4612], ["O", 0.947, 0.877, 0.3439], ["O", 0.9752, 0.3737, 0.9432], ["Nb", 0.6986, 0.1216, 0.0175], ["O", 0.9913, 0.0877, 0.2537], ["O", 0.2765, 0.4807, 0.4096], ["O", 0.4453, 0.5126, 0.978], ["O", 0.3805, 0.7097, 0.0288], ["Nb", 0.8118, 0.0767, 0.4737], ["Nb", 0.7697, 0.6322, 0.7419], ["Nb", 0.834, 0.1704, 0.2307], ["O", 0.8943, 0.3033, 0.1723], ["Nb", 0.2478, 0.8107, 0.0711], ["O", 0.7346, 0.2866, 0.7485], ["O", 0.4506, 0.8279, 0.6189], ["O", 0.8199, 0.7304, 0.8444], ["Hf", 0.0573, 0.2087, 0.3772], ["N", 0.5048, 0.8049, 0.8464], ["O", 0.9685, 0.8942, 0.005], ["O", 0.0522, 0.4913, 0.1814], ["O", 0.7228, 0.1531, 0.5777], ["O", 0.3377, 0.844, 0.2087], ["O", 0.1898, 0.904, 0.4087], ["O", 0.3001, 0.4165, 0.6609], ["O", 0.1683, 0.0513, 0.6939], ["Hf", 0.9646, 0.9277, 0.1753], ["N", 0.9059, 0.0894, 0.7224], ["N", 0.621, 0.9846, 0.7013], ["O", 0.2447, 0.9493, 0.0022], ["O", 0.0645, 0.2757, 0.7498], ["O", 0.601, 0.994, 0.0135], ["O", 0.6872, 0.185, 0.1643], ["O", 0.8453, 0.8059, 0.1603], ["Nb", 0.1673, 0.5126, 0.2889], ["Nb", 0.5235, 0.6584, 0.9177], ["Hf", 0.2341, 0.0254, 0.8548], ["O", 0.8354, 0.4879, 0.779], ["O", 0.1433, 0.7207, 0.9916], ["O", 0.8813, 0.2254, 0.385], ["Nb", 0.4561, 0.2017, 0.923], ["O", 0.2272, 0.6956, 0.6341], ["Nb", 0.7385, 0.1265, 0.7393], ["Nb", 0.9347, 0.9961, 0.8762], ["O", 0.6578, 0.7216, 0.2573], ["O", 0.8428, 0.0565, 0.1012], ["O", 0.8189, 0.188, 0.9161], ["O", 0.4181, 0.042, 0.8636], ["O", 0.7624, 0.9863, 0.8703], ["O", 0.5765, 0.2486, 0.0122], ["O", 0.6389, 0.6827, 0.0251], ["Nb", 0.3487, 0.7596, 0.7135], ["Hf", 0.9094, 0.4586, 0.0976], ["O", 0.25, 0.6425, 0.1909], ["O", 0.1344, 0.2614, 0.0573], ["O", 0.1272, 0.2422, 0.5333], ["Hf", 0.9846, 0.7328, 0.9286], ["O", 0.366, 0.7181, 0.3941], ["O", 0.7558, 0.4163, 0.9898], ["O", 0.3838, 0.615, 0.7942], ["O", 0.2685, 0.8675, 0.79], ["Nb", 0.6236, 0.8602, 0.5833], ["O", 0.7947, 0.5372, 0.1959], ["O", 0.2684, 0.198, 0.8732], ["O", 0.3711, 0.1935, 0.0662], ["O", 0.7722, 0.9305, 0.5294], ["O", 0.6074, 0.136, 0.8554], ["O", 0.2058, 0.1931, 0.2818], ["Nb", 0.3773, 0.556, 0.1199], ["O", 0.069, 0.0924, 0.8993], ["Nb", 0.7531, 0.679, 0.142], ["O", 0.0777, 0.515, 0.582], ["Nb", 0.0503, 0.1421, 0.6543], ["O", 0.0518, 0.6453, 0.7953], ["O", 0.453, 0.3299, 0.8301], ["O", 0.7466, 0.0614, 0.338], ["O", 0.9015, 0.6222, 0.026], ["O", 0.0321, 0.8065, 0.5741], ["Nb", 0.5712, 0.9532, 0.8513], ["Nb", 0.0512, 0.6582, 0.6462], ["Nb", 0.8239, 0.358, 0.8708], ["Nb", 0.2578, 0.2627, 0.1539], ["O", 0.5812, 0.5892, 0.4516], ["Hf", 0.1914, 0.4076, 0.5273], ["O", 0.6735, 0.7281, 0.6424], ["O", 0.5739, 0.834, 0.4381], ["O", 0.4825, 0.5851, 0.2244], ["O", 0.1277, 0.6582, 0.3542], ["O", 0.6183, 0.5871, 0.8115], ["Nb", 0.1277, 0.2948, 0.8977], ["O", 0.8867, 0.6456, 0.6296], ["Nb", 0.3479, 0.4524, 0.8022], ["N", 0.2156, 0.4288, 0.8871]]}, "run_times": ["r²SCAN and HSE06 on the channel's crystal in our DFT code (4 atoms): 11 s on 16 vCPUs (Intel Xeon).", "melt, quench and vibrations of the glass with PET-MAD, 6 runs (99 atoms): 2,273 to 2,550 s each on 4 vCPUs (AMD EPYC).", "r²SCAN relaxation of the glass in our DFT code, 6 runs (99 atoms): 196 to 606 s each on 16 vCPUs (AMD EPYC, Intel Xeon).", "levels of the glass in our DFT code, once with HSE06 and twice with dielectric-dependent PBE0, 6 runs (99 atoms): 346 to 867 s each on 16 vCPUs (AMD EPYC, Intel Xeon).", "melt and quench of the insulator on the channel with PET-MAD, 10 runs (275 atoms): 604 to 2,128 s each on 16 vCPUs (AMD EPYC, Intel Xeon).", "r²SCAN relaxation of the stack in our DFT code, 10 runs (365 atoms): 422 to 1,528 s each on 16 vCPUs (AMD EPYC, Intel Xeon)."]}